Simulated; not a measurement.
{"formula": "Ta4N5", "space_group": "I4/m", "property": "plasma frequency and Fermi velocity", "method": {"name": "r²SCAN", "program": "The DFT code and BoltzTraP2 26.3.1", "known_error": "In our tests on 28 metals, its plasma frequencies missed the measured ones by 13% in the median and were mostly too high, most of all in the magnets Fe and FeSn, at 1.7 and 2.6 times the measured."}, "notes": ["BoltzTraP2 interpolated the bands from 282 irreducible k-points. The sums over the Fermi surface are at 300 K, without spin–orbit coupling. The plasma frequency is Drude's, unscreened. All electrons are taken to have one mean free path λ, which isn't calculated. Correlations that make electrons heavier are left out."], "values": {"plasma_frequency_eV": 5.35, "rms_fermi_velocity_1e5_m_per_s": 8.68, "resistivity_times_mean_free_path_1e-16_ohm_m2": 15.6, "lowest_plasma_frequency_eV": 2.97, "highest_plasma_frequency_eV": 8.26, "resistivity_times_mean_free_path_along_best_axis_1e-16_ohm_m2": 7.16, "resistivity_times_mean_free_path_along_worst_axis_1e-16_ohm_m2": 37.9}, "structure": {"cell": {"a": 6.866, "c": 4.264}, "sites": [["Ta", "8h", 0.1055, 0.2829, 0], ["N", "2a", 0, 0, 0], ["N", "8h", 0.1915, 0.5918, 0]], "relaxed_in": "r²SCAN", "starting_structure": "a calculated one from the Materials Project"}, "ground_state": {"method": "r²SCAN", "program": "dft", "energy_above_hull_meV_per_atom": 52, "magnetic_order": "none"}, "notes_on_the_results": {"notes": ["The plasma frequency is 2.97 eV in the ab plane and 8.26 along c, with a root mean square of 5.35.", "The resistivity times λ is 37.9 × 10⁻¹⁶ Ω m² in the ab plane and 7.16 along c, with a harmonic mean of 15.6."]}, "run_times": {"this_property": ["r²SCAN single point with band energies (9 atoms, 500 k-points, bands at 112 k-points): 9 s on 4 vCPUs (AMD EPYC).", "r²SCAN single point with band energies, 2 runs (9 atoms, 500 k-points): 4 s (bands at 282 k-points) and 11 s (bands at 320 k-points) on 16 vCPUs (AMD EPYC).", "BoltzTraP2, band interpolation and Boltzmann transport, 2 runs (9 atoms, 5 bands): 10 s (112 irreducible k-points) and 10 s (282 irreducible k-points) on 4 vCPUs (AMD EPYC).", "Together these used 5.9 vCPU-minutes."]}}